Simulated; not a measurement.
{"formula": "Ir3PtGe4", "space_group": "Pm", "property": "Bader charges", "method": {"name": "r²SCAN, with Bader's analysis of the density", "program": "our DFT code", "known_error": "In our tests on over 100 crystals, our DFT code's and VASP's mean charges of an element differed by 0.01 e in the median, and by about 0.3 e at most, in perchlorates, where our DFT code's match a calculation with all the electrons."}, "notes": ["A Bader charge is not an oxidation state: in a salt it's usually smaller, and in an alloy it also counts how the atoms share the space.", "Our own script averages the atoms' charges, and gives any maximum of the density on a bond between two like atoms of a non-metal or metalloid to those atoms.", "Electrons between the atoms, as in an electride, count as an atom's unless the density has a maximum there.", "The values leave out spin–orbit coupling."], "structure": {"cell": {"a": 5.572, "b": 3.597, "c": 6.293, "beta": 90.3}, "sites": [["Ir", "1a", 0, 0, 0], ["Ir", "1a", 0.5003, 0, 0.086], ["Ir", "1b", -0.0032, 0.5, 0.5906], ["Pt", "1b", 0.4982, 0.5, 0.4994], ["Ge", "1a", 0.3033, 0, 0.7192], ["Ge", "1a", 0.8184, 0, 0.3689], ["Ge", "1b", 0.1861, 0.5, 0.2139], ["Ge", "1b", 0.696, 0.5, 0.8794]], "relaxed_in": "r²SCAN", "starting_structure": "a calculated one from the Open Quantum Materials Database"}, "values": {"mean_charges_e": {"Ir": -0.62, "Pt": -0.63, "Ge": 0.62}, "mean_basin_volumes_Å3": {"Ir": 18.6, "Pt": 19.0, "Ge": 12.9}}, "ground_state": {"method": "r²SCAN", "program": "our DFT code", "energy_above_hull_meV_per_atom": 0, "magnetic_order": "none"}, "run_times": {"this_property": ["Our DFT code, r²SCAN single point with Bader charges (8 atoms, 672 k-points): 21 s on 16 vCPUs (AMD EPYC)."]}}